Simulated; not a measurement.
{"formula": "LiBaCeSe3", "space_group": "Cmcm", "property": "electric field gradients and quadrupole couplings", "method": {"name": "r²SCAN+rVV10", "program": "dft", "known_error": "In our tests on 74 crystals, none a known magnet or with a U, 83 quadrupole couplings lay typically 10% from the measured ones, but small ones can be far off, and in four salts with nearly degenerate d orbitals Fe's Mössbauer splittings were mostly 1.6 to 3 times too large."}, "notes": ["The gradients are for atoms at rest. Vzz is the tensor's principal value of largest size. A coupling is the size of eQVzz/h, for the isotope's tabulated quadrupole moment Q (Stone, IAEA, INDC(NDS)-0833, 2021). A site's number counts its element's sites in the structure's order.", "Spin–orbit coupling is left out, which can move the gradients at and beside Ce. In our tests it moved some heavy elements' by next to nothing, and Bi's in Bi₂Se₃ by over half.", "The gradients are those of the magnetic state, whose order, uneven filling of the orbitals or slight distortion can give a site a gradient or an asymmetry that the structure's symmetry forbids. Where it makes a site's atoms differ, the largest is given. An NQR line leaves out the hyperfine field of that order, which would split it.", "The remaining notes are on the crystal's structure and ground state.", "r²SCAN leaves the 4f electron of trivalent Ce at the Fermi level, which can make an insulator a metal. A partly filled 4f shell has several states in r²SCAN, and a calculation can end in one that is up to 0.1 eV per atom above the lowest.", "Beside the open 4f shell of trivalent Ce, Eu or Yb, the gap in r²SCAN+rVV10 usually opens at the 4f levels, and was 4 to 8 times too narrow in our tests on five oxides.", "r²SCAN+rVV10 can choose the wrong magnetic order, or give one to a crystal that really has none."], "caution": "The crystal's structure or ground state is in some doubt; see the notes after the results.", "structure": {"cell": {"a": 4.349, "b": 13.936, "c": 11.073}, "sites": [["Li", "4c", 0, 0.4715, 0.25], ["Ba", "4c", 0, 0.7472, 0.25], ["Ce", "4a", 0, 0, 0], ["Se", "4c", 0, 0.0716, 0.25], ["Se", "8f", 0, 0.3636, 0.067]], "relaxed_in": "r²SCAN+rVV10", "starting_structure": "a calculated one from the Open Quantum Materials Database"}, "values": {"sites": {"Li": {"Vzz_1e21_V_per_m2": -0.046, "asymmetry": 0.25, "Vzz_axis": "along c", "isotope": "7Li", "quadrupole_coupling_size_MHz": 0.044, "highest_NQR_line_MHz": 0.022}, "Ba": {"Vzz_1e21_V_per_m2": -3.0, "asymmetry": 0.57, "isotope": "137Ba", "quadrupole_coupling_size_MHz": 17.1, "highest_NQR_line_MHz": 9.02}, "Ce": {"Vzz_1e21_V_per_m2": null}, "Se1": {"Vzz_1e21_V_per_m2": -4.1, "asymmetry": 0.21}, "Se2": {"Vzz_1e21_V_per_m2": 2.43, "asymmetry": 0.06}}}, "ground_state": {"method": "r²SCAN+rVV10", "program": "dft", "energy_above_hull_meV_per_atom": 0, "magnetic_order": "antiferromagnetic", "kind_of_order_is_decided_in_this_method": false}, "notes_on_the_results": {"notes": ["In 10²¹ V/m², Vzz comes out as +2.76 (asymmetry 0.26) at Ce. That isn't given as a value, since the f shell may be partly filled, and this calculation can't be relied on for which of its orbitals are filled.", "The remaining notes are on the crystal's structure and ground state.", "The magnetic order is undecided, since the lowest states are too close to rank with confidence.", "The gap depends on the order: in r²SCAN+rVV10 and on the same k-points, another state, with a net moment of 1.0 μB per formula unit, has a gap that is 0.06 eV narrower."]}, "run_times": {"this_property": ["r²SCAN+rVV10 single point with electric field gradients (12 atoms, 108 k-points, spin-polarised): 42 s on 16 vCPUs (AMD EPYC)."]}}